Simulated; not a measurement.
{"series": "exchange with a surface group, as the face changes (reaction: In(CH₃)₃(g) + H* → In(CH₃)₂* + CH₄(g); crystal: GaN; cover of the other sites: H)", "what_changes": "the face", "about": "These values are gathered from the members' own records, and the series may have further members that aren't given here. A pair of members is compared in the methods that have both. The methods disagree on it if two put it in opposite orders, each by more than any stated margin, and it's otherwise too close to tell if one is within that margin. Signs are counted likewise. A percentage is null where the mean size is within the margin. Agreement between methods doesn't show that they're right.", "quantities": [{"quantity": "the barrier from the lowest earlier minimum on the surface to the saddle, in eV", "methods_and_checks": ["Plane-wave PAW DFT on slabs in the DFT code, with no zero-point terms. A learned potential proposed the structures, r²SCAN+rVV10 converged them, and any other method is a single point on those. This sort of step hasn't been checked against measurements. Where 17 of our saddles' energies from the gas were set against experiments, mostly for small molecules on silicon and metals, r²SCAN+rVV10 was off by 0.38 eV on average (70% of their mean size), and too low in 16. On the same structures the error was 0.30 eV (55%) in rev-vdW-DF2, 0.28 eV (51%) in RPBE. RPBE has no dispersion term, so can put a state that dispersion binds, as it does a large adsorbed molecule, far too high. The methods' agreement is therefore also counted without it."], "members": [{"member": "(000-1), at a surface N atom, with one top atom in four uncovered", "r²SCAN+rVV10": 1.34, "HSE06-D3(BJ)": 1.45, "rev-vdW-DF2": 1.25, "RPBE": 1.26, "ωB97M-V": 1.59}, {"member": "(0001), at a surface Ga atom, with one top atom in four uncovered", "note": "Other bonds changed too, so its value isn't this step's."}, {"member": "(0001)-2×2 with N adatoms, at a surface N adatom", "r²SCAN+rVV10": 1.33, "HSE06-D3(BJ)": 1.45, "rev-vdW-DF2": 1.31, "RPBE": 1.4, "ωB97M-V": 1.54}], "agreement": {"margin": 0.03, "all methods but RPBE": {"on_each_member's_sign": {"agree": 2, "disagree": 0}, "on_each_pair's_order": {"agree": 0, "disagree": 1}}, "all methods": {"on_each_member's_sign": {"agree": 2, "disagree": 0}, "on_each_pair's_order": {"agree": 0, "disagree": 1}}, "HSE06-D3(BJ) against r²SCAN+rVV10": {"on_each_member's_sign": {"agree": 2, "disagree": 0}, "on_each_pair's_order": {"agree": 0, "disagree": 0, "too_close_to_tell": 1}, "mean_difference": 0.115, "mean_absolute_difference_as_percent_of_the_mean_size": 8.6, "mean_absolute_difference_in_changes_between_members_as_percent_of_their_mean_size": null}, "rev-vdW-DF2 against r²SCAN+rVV10": {"on_each_member's_sign": {"agree": 2, "disagree": 0}, "on_each_pair's_order": {"agree": 0, "disagree": 0, "too_close_to_tell": 1}, "mean_difference": -0.055, "mean_absolute_difference_as_percent_of_the_mean_size": 4.1, "mean_absolute_difference_in_changes_between_members_as_percent_of_their_mean_size": null}, "ωB97M-V against r²SCAN+rVV10": {"on_each_member's_sign": {"agree": 2, "disagree": 0}, "on_each_pair's_order": {"agree": 0, "disagree": 0, "too_close_to_tell": 1}, "mean_difference": 0.23, "mean_absolute_difference_as_percent_of_the_mean_size": 17.2, "mean_absolute_difference_in_changes_between_members_as_percent_of_their_mean_size": null}, "RPBE against r²SCAN+rVV10": {"on_each_member's_sign": {"agree": 2, "disagree": 0}, "on_each_pair's_order": {"agree": 0, "disagree": 0, "too_close_to_tell": 1}, "mean_difference": -0.005, "mean_absolute_difference_as_percent_of_the_mean_size": 5.6, "mean_absolute_difference_in_changes_between_members_as_percent_of_their_mean_size": null}}}, {"quantity": "the largest rise on the whole way from the reactants to the products, any desorption included, in eV", "methods_and_checks": ["Plane-wave PAW DFT on slabs in the DFT code, with no zero-point terms. A learned potential proposed the structures, r²SCAN+rVV10 converged them, and any other method is a single point on those. This sort of step hasn't been checked against measurements. Where 17 of our saddles' energies from the gas were set against experiments, mostly for small molecules on silicon and metals, r²SCAN+rVV10 was off by 0.38 eV on average (70% of their mean size), and too low in 16. On the same structures the error was 0.30 eV (55%) in rev-vdW-DF2, 0.28 eV (51%) in RPBE. RPBE has no dispersion term, so can put a state that dispersion binds, as it does a large adsorbed molecule, far too high. The methods' agreement is therefore also counted without it."], "members": [{"member": "(000-1), at a surface N atom, with one top atom in four uncovered", "r²SCAN+rVV10": 1.34, "HSE06-D3(BJ)": 1.45, "rev-vdW-DF2": 1.25, "RPBE": 1.26, "ωB97M-V": 1.59}, {"member": "(0001), at a surface Ga atom, with one top atom in four uncovered", "note": "Other bonds changed too, so its value isn't this step's."}, {"member": "(0001)-2×2 with N adatoms, at a surface N adatom", "r²SCAN+rVV10": 1.33, "HSE06-D3(BJ)": 1.45, "rev-vdW-DF2": 1.31, "RPBE": 1.43, "ωB97M-V": 1.54}], "agreement": {"margin": 0.03, "all methods but RPBE": {"on_each_member's_sign": {"agree": 2, "disagree": 0}, "on_each_pair's_order": {"agree": 0, "disagree": 1}}, "all methods": {"on_each_member's_sign": {"agree": 2, "disagree": 0}, "on_each_pair's_order": {"agree": 0, "disagree": 1}}, "HSE06-D3(BJ) against r²SCAN+rVV10": {"on_each_member's_sign": {"agree": 2, "disagree": 0}, "on_each_pair's_order": {"agree": 0, "disagree": 0, "too_close_to_tell": 1}, "mean_difference": 0.115, "mean_absolute_difference_as_percent_of_the_mean_size": 8.6, "mean_absolute_difference_in_changes_between_members_as_percent_of_their_mean_size": null}, "rev-vdW-DF2 against r²SCAN+rVV10": {"on_each_member's_sign": {"agree": 2, "disagree": 0}, "on_each_pair's_order": {"agree": 0, "disagree": 0, "too_close_to_tell": 1}, "mean_difference": -0.055, "mean_absolute_difference_as_percent_of_the_mean_size": 4.1, "mean_absolute_difference_in_changes_between_members_as_percent_of_their_mean_size": null}, "ωB97M-V against r²SCAN+rVV10": {"on_each_member's_sign": {"agree": 2, "disagree": 0}, "on_each_pair's_order": {"agree": 0, "disagree": 0, "too_close_to_tell": 1}, "mean_difference": 0.23, "mean_absolute_difference_as_percent_of_the_mean_size": 17.2, "mean_absolute_difference_in_changes_between_members_as_percent_of_their_mean_size": null}, "RPBE against r²SCAN+rVV10": {"on_each_member's_sign": {"agree": 2, "disagree": 0}, "on_each_pair's_order": {"agree": 0, "disagree": 0, "too_close_to_tell": 1}, "mean_difference": 0.01, "mean_absolute_difference_as_percent_of_the_mean_size": 6.7, "mean_absolute_difference_in_changes_between_members_as_percent_of_their_mean_size": null}}}, {"quantity": "the saddle's energy from the gas, in eV", "methods_and_checks": ["Plane-wave PAW DFT on slabs in the DFT code, with no zero-point terms. A learned potential proposed the structures, r²SCAN+rVV10 converged them, and any other method is a single point on those. This sort of step hasn't been checked against measurements. Where 17 of our saddles' energies from the gas were set against experiments, mostly for small molecules on silicon and metals, r²SCAN+rVV10 was off by 0.38 eV on average (70% of their mean size), and too low in 16. On the same structures the error was 0.30 eV (55%) in rev-vdW-DF2, 0.28 eV (51%) in RPBE. RPBE has no dispersion term, so can put a state that dispersion binds, as it does a large adsorbed molecule, far too high. The methods' agreement is therefore also counted without it."], "members": [{"member": "(000-1), at a surface N atom, with one top atom in four uncovered", "r²SCAN+rVV10": -0.46, "HSE06-D3(BJ)": -0.53, "rev-vdW-DF2": -0.28, "RPBE": 0.8, "ωB97M-V": -0.28}, {"member": "(0001), at a surface Ga atom, with one top atom in four uncovered", "note": "Its own record lists a doubt.", "r²SCAN+rVV10": 0.69, "HSE06-D3(BJ)": 0.66, "rev-vdW-DF2": 0.76, "RPBE": 1.77}, {"member": "(0001)-2×2 with N adatoms, at a surface N adatom", "r²SCAN+rVV10": 0.4, "HSE06-D3(BJ)": 0.36, "rev-vdW-DF2": 0.55, "RPBE": 1.43, "ωB97M-V": 0.62}], "agreement": {"margin": 0.03, "all methods but RPBE": {"on_each_member's_sign": {"agree": 3, "disagree": 0}, "on_each_pair's_order": {"agree": 3, "disagree": 0}}, "all methods": {"on_each_member's_sign": {"agree": 2, "disagree": 1}, "on_each_pair's_order": {"agree": 3, "disagree": 0}}, "HSE06-D3(BJ) against r²SCAN+rVV10": {"on_each_member's_sign": {"agree": 3, "disagree": 0}, "on_each_pair's_order": {"agree": 3, "disagree": 0}, "mean_difference": -0.0467, "mean_absolute_difference_as_percent_of_the_mean_size": 9.0, "mean_absolute_difference_in_changes_between_members_as_percent_of_their_mean_size": 3.5}, "rev-vdW-DF2 against r²SCAN+rVV10": {"on_each_member's_sign": {"agree": 3, "disagree": 0}, "on_each_pair's_order": {"agree": 3, "disagree": 0}, "mean_difference": 0.133, "mean_absolute_difference_as_percent_of_the_mean_size": 25.8, "mean_absolute_difference_in_changes_between_members_as_percent_of_their_mean_size": 9.6}, "ωB97M-V against r²SCAN+rVV10": {"on_each_member's_sign": {"agree": 2, "disagree": 0}, "on_each_pair's_order": {"agree": 1, "disagree": 0}, "mean_difference": 0.2, "mean_absolute_difference_as_percent_of_the_mean_size": 46.5, "mean_absolute_difference_in_changes_between_members_as_percent_of_their_mean_size": 4.7}, "RPBE against r²SCAN+rVV10": {"on_each_member's_sign": {"agree": 2, "disagree": 1}, "on_each_pair's_order": {"agree": 3, "disagree": 0}, "mean_difference": 1.12, "mean_absolute_difference_as_percent_of_the_mean_size": 217.4, "mean_absolute_difference_in_changes_between_members_as_percent_of_their_mean_size": 20.0}}}, {"quantity": "the adsorption energy, in eV", "methods_and_checks": ["Plane-wave PAW DFT on slabs in the DFT code, with no zero-point terms. A learned potential proposed the structures, r²SCAN+rVV10 converged them, and any other method is a single point on those. This sort of step hasn't been checked against measurements. Where 17 of our saddles' energies from the gas were set against experiments, mostly for small molecules on silicon and metals, r²SCAN+rVV10 was off by 0.38 eV on average (70% of their mean size), and too low in 16. On the same structures the error was 0.30 eV (55%) in rev-vdW-DF2, 0.28 eV (51%) in RPBE. RPBE has no dispersion term, so can put a state that dispersion binds, as it does a large adsorbed molecule, far too high. The methods' agreement is therefore also counted without it."], "members": [{"member": "(000-1), at a surface N atom, with one top atom in four uncovered", "r²SCAN+rVV10": -1.79, "HSE06-D3(BJ)": -1.98, "rev-vdW-DF2": -1.53, "RPBE": -0.46, "ωB97M-V": -1.87}, {"member": "(0001)-2×2 with N adatoms, at a surface N adatom", "r²SCAN+rVV10": -0.93, "HSE06-D3(BJ)": -1.09, "rev-vdW-DF2": -0.77, "RPBE": 0.03, "ωB97M-V": -0.92}], "agreement": {"margin": 0.03, "all methods but RPBE": {"on_each_member's_sign": {"agree": 2, "disagree": 0}, "on_each_pair's_order": {"agree": 1, "disagree": 0}}, "all methods": {"on_each_member's_sign": {"agree": 1, "disagree": 0, "too_close_to_tell": 1}, "on_each_pair's_order": {"agree": 1, "disagree": 0}}, "HSE06-D3(BJ) against r²SCAN+rVV10": {"on_each_member's_sign": {"agree": 2, "disagree": 0}, "on_each_pair's_order": {"agree": 1, "disagree": 0}, "mean_difference": -0.175, "mean_absolute_difference_as_percent_of_the_mean_size": 12.9, "mean_absolute_difference_in_changes_between_members_as_percent_of_their_mean_size": 3.5}, "rev-vdW-DF2 against r²SCAN+rVV10": {"on_each_member's_sign": {"agree": 2, "disagree": 0}, "on_each_pair's_order": {"agree": 1, "disagree": 0}, "mean_difference": 0.21, "mean_absolute_difference_as_percent_of_the_mean_size": 15.4, "mean_absolute_difference_in_changes_between_members_as_percent_of_their_mean_size": 11.6}, "ωB97M-V against r²SCAN+rVV10": {"on_each_member's_sign": {"agree": 2, "disagree": 0}, "on_each_pair's_order": {"agree": 1, "disagree": 0}, "mean_difference": -0.035, "mean_absolute_difference_as_percent_of_the_mean_size": 3.3, "mean_absolute_difference_in_changes_between_members_as_percent_of_their_mean_size": 10.5}, "RPBE against r²SCAN+rVV10": {"on_each_member's_sign": {"agree": 1, "disagree": 0, "too_close_to_tell": 1}, "on_each_pair's_order": {"agree": 1, "disagree": 0}, "mean_difference": 1.15, "mean_absolute_difference_as_percent_of_the_mean_size": 84.2, "mean_absolute_difference_in_changes_between_members_as_percent_of_their_mean_size": 43.0}}}, {"quantity": "the reaction energy, in eV", "methods_and_checks": ["Plane-wave PAW DFT on slabs in the DFT code, with no zero-point terms. A learned potential proposed the structures, r²SCAN+rVV10 converged them, and any other method is a single point on those. This sort of step hasn't been checked against measurements. Where 17 of our saddles' energies from the gas were set against experiments, mostly for small molecules on silicon and metals, r²SCAN+rVV10 was off by 0.38 eV on average (70% of their mean size), and too low in 16. On the same structures the error was 0.30 eV (55%) in rev-vdW-DF2, 0.28 eV (51%) in RPBE. RPBE has no dispersion term, so can put a state that dispersion binds, as it does a large adsorbed molecule, far too high. The methods' agreement is therefore also counted without it."], "members": [{"member": "(000-1), at a surface N atom, with one top atom in four uncovered", "r²SCAN+rVV10": -1.32, "HSE06-D3(BJ)": -1.39, "rev-vdW-DF2": -1.16, "RPBE": -0.49, "ωB97M-V": -1.28}, {"member": "(0001), at a surface Ga atom, with one top atom in four uncovered", "note": "Other bonds changed too, so its value isn't this step's."}, {"member": "(0001)-2×2 with N adatoms, at a surface N adatom", "r²SCAN+rVV10": -0.85, "HSE06-D3(BJ)": -0.92, "rev-vdW-DF2": -0.79, "RPBE": -0.42, "ωB97M-V": -0.79}], "agreement": {"margin": 0.03, "all methods but RPBE": {"on_each_member's_sign": {"agree": 2, "disagree": 0}, "on_each_pair's_order": {"agree": 1, "disagree": 0}}, "all methods": {"on_each_member's_sign": {"agree": 2, "disagree": 0}, "on_each_pair's_order": {"agree": 1, "disagree": 0}}, "HSE06-D3(BJ) against r²SCAN+rVV10": {"on_each_member's_sign": {"agree": 2, "disagree": 0}, "on_each_pair's_order": {"agree": 1, "disagree": 0}, "mean_difference": -0.07, "mean_absolute_difference_as_percent_of_the_mean_size": 6.5, "mean_absolute_difference_in_changes_between_members_as_percent_of_their_mean_size": 0.0}, "rev-vdW-DF2 against r²SCAN+rVV10": {"on_each_member's_sign": {"agree": 2, "disagree": 0}, "on_each_pair's_order": {"agree": 1, "disagree": 0}, "mean_difference": 0.11, "mean_absolute_difference_as_percent_of_the_mean_size": 10.1, "mean_absolute_difference_in_changes_between_members_as_percent_of_their_mean_size": 21.3}, "ωB97M-V against r²SCAN+rVV10": {"on_each_member's_sign": {"agree": 2, "disagree": 0}, "on_each_pair's_order": {"agree": 1, "disagree": 0}, "mean_difference": 0.05, "mean_absolute_difference_as_percent_of_the_mean_size": 4.6, "mean_absolute_difference_in_changes_between_members_as_percent_of_their_mean_size": 4.3}, "RPBE against r²SCAN+rVV10": {"on_each_member's_sign": {"agree": 2, "disagree": 0}, "on_each_pair's_order": {"agree": 1, "disagree": 0}, "mean_difference": 0.63, "mean_absolute_difference_as_percent_of_the_mean_size": 58.1, "mean_absolute_difference_in_changes_between_members_as_percent_of_their_mean_size": 85.1}}}]}